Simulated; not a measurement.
{"formula": "NiRhIr2", "space_group": "C2/m", "property": "plasma frequency and Fermi velocity", "method": {"name": "r²SCAN", "program": "The DFT code and BoltzTraP2 26.3.1", "known_error": "In our tests on 28 metals, its plasma frequencies missed the measured ones by 13% in the median and were mostly too high, most of all in the magnets Fe and FeSn, at 1.7 and 2.6 times the measured."}, "notes": ["BoltzTraP2 interpolated the bands from 8971 irreducible k-points. The sums over the Fermi surface are at 300 K, without spin–orbit coupling. The plasma frequency is Drude's, unscreened. All electrons are taken to have one mean free path λ, which isn't calculated. Correlations that make electrons heavier are left out.", "These are the figures of the magnetic order that is given, and can change much with that order.", "The remaining notes are on the crystal's structure and ground state.", "r²SCAN can give a metal moments that are too large, or that the real one lacks, and can choose the wrong order."], "values": {"plasma_frequency_eV": 6.63, "rms_fermi_velocity_1e5_m_per_s": 4.8, "resistivity_times_mean_free_path_1e-16_ohm_m2": 6.04, "lowest_plasma_frequency_eV": 5.12, "highest_plasma_frequency_eV": 7.54, "resistivity_times_mean_free_path_along_best_axis_1e-16_ohm_m2": 4.91, "resistivity_times_mean_free_path_along_worst_axis_1e-16_ohm_m2": 8.29, "spin_polarisation_of_current_percent": -7}, "structure": {"cell": {"a": 8.768, "b": 2.685, "c": 4.611, "beta": 100.33}, "sites": [["Ni", "2a", 0, 0, 0], ["Rh", "2d", 0, 0.5, 0.5], ["Ir", "4i", 0.2511, 0, 0.7546]], "relaxed_in": "r²SCAN", "starting_structure": "a calculated one from the Alexandria database"}, "ground_state": {"method": "r²SCAN", "program": "dft", "energy_above_hull_meV_per_atom": 27, "magnetic_order": "ferromagnetic"}, "notes_on_the_results": {"notes": ["The plasma frequency is 7.54 eV along b, 6.97 at 5° from the normal to the ab plane and 5.12 at 5° from a, with a root mean square of 6.63.", "The resistivity times λ is 4.91 × 10⁻¹⁶ Ω m² along b, 5.79 at 4° from c and 8.29 at 4° from the normal to the bc plane, with a harmonic mean of 6.04.", "The mean plasma frequency is 4.51 eV for the majority spin and 4.86 eV for the minority spin, which add in squares. In these sums the two spins have 0.35 and 0.63 states per eV and atom, with root-mean-square velocities of 5.47 and 4.38 × 10⁵ m/s. With one relaxation time, the current's spin polarisation is 7%, in favour of the minority spin."]}, "run_times": {"this_property": ["r²SCAN single point with band energies, 20 runs (4 atoms, 4,320 k-points, spin-polarised): from 30 s (bands at 898 k-points) to 69 s (bands at 414 k-points) on 16 vCPUs, summing to 14 min.", "BoltzTraP2, band interpolation and Boltzmann transport, 3 runs (4 atoms): from 22 s (17 bands, 414 irreducible k-points) to 1.9 min (17 bands, 3,007 irreducible k-points) on 4 vCPUs (AMD EPYC), summing to 3.0 min.", "BoltzTraP2, band interpolation and Boltzmann transport (4 atoms, 17 bands, 8,971 irreducible k-points): 3.7 min on 32 vCPUs (Intel Xeon).", "Together these used 5.8 vCPU-hours."]}}